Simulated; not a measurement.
{"series": "added HX (0.8 per nm², or 1/6 for each (1×1) cell of the unreconstructed face), on Si(110), with one H on each top Si atom", "what_changes": "the halogen X", "about": "These values are gathered from the members' own records, and the series may have further members that aren't given here. A pair of members is compared in the methods that have both. The methods disagree on it if two put it in opposite orders, each by more than any stated margin, and it's otherwise too close to tell if one is within that margin. Signs are counted likewise. A percentage is null where the mean size is within the margin. Agreement between methods doesn't show that they're right.", "quantities": [{"quantity": "the mean energy of HX(g) → HX(surface, split or whole), in eV", "methods_and_checks": ["r²SCAN+rVV10, on the lowest structures that a search on learned potentials and DFT's relaxations found. A mean or a change counts from the starting surface. RPBE, rev-vdW-DF2 and HSE06 are single points on the r²SCAN+rVV10 structures and lattice, and of those only rev-vdW-DF2 has dispersion. The cell keeps the untreated lattice, so a modified layer can be strained. Energies have no zero-point, thermal or spin–orbit terms, and none is a barrier. Against measurements, r²SCAN+rVV10 overbound atoms on metals by a mean 12% of their bonds (28% for halogens), where RPBE erred by 5%, and its shifts of levels were off by 38%. Both missed our marks. No binding energy was checked on a semiconductor."], "members": [{"member": "F", "note": "Back bonds broken in the cell: 1. Added atoms that lie beneath a neighbour: 0. Atoms other than H, N, O, S and halogens that lie over 1.2 Å from the starting places that they best match: 1 Si (up to 1.4 Å). Still whole: 0 of the 1 HF.", "r²SCAN+rVV10": -0.72, "RPBE": -0.4, "rev-vdW-DF2": -0.66, "HSE06": -0.52}, {"member": "Cl", "note": "Back bonds broken in the cell: 1. Added atoms that lie beneath a neighbour: 0. Atoms other than H, N, O, S and halogens that lie over 1.2 Å from the starting places that they best match: 1 Si (up to 1.4 Å). Still whole: 0 of the 1 HCl.", "r²SCAN+rVV10": -0.46, "RPBE": -0.01, "rev-vdW-DF2": -0.45, "HSE06": -0.2}], "agreement": {"margin": 0.03, "all methods": {"on_each_member's_sign": {"agree": 1, "disagree": 0, "too_close_to_tell": 1}, "on_each_pair's_order": {"agree": 1, "disagree": 0}}, "RPBE against r²SCAN+rVV10": {"on_each_member's_sign": {"agree": 1, "disagree": 0, "too_close_to_tell": 1}, "on_each_pair's_order": {"agree": 1, "disagree": 0}, "mean_difference": 0.385, "mean_absolute_difference_as_percent_of_the_mean_size": 65.3, "mean_absolute_difference_in_changes_between_members_as_percent_of_their_mean_size": 50.0}, "rev-vdW-DF2 against r²SCAN+rVV10": {"on_each_member's_sign": {"agree": 2, "disagree": 0}, "on_each_pair's_order": {"agree": 1, "disagree": 0}, "mean_difference": 0.035, "mean_absolute_difference_as_percent_of_the_mean_size": 5.9, "mean_absolute_difference_in_changes_between_members_as_percent_of_their_mean_size": 19.2}, "HSE06 against r²SCAN+rVV10": {"on_each_member's_sign": {"agree": 2, "disagree": 0}, "on_each_pair's_order": {"agree": 1, "disagree": 0}, "mean_difference": 0.23, "mean_absolute_difference_as_percent_of_the_mean_size": 39.0, "mean_absolute_difference_in_changes_between_members_as_percent_of_their_mean_size": 23.1}}}, {"quantity": "the rise of the vacuum level over the slab's inside, in eV", "methods_and_checks": ["r²SCAN+rVV10, on the lowest structures that a search on learned potentials and DFT's relaxations found. A mean or a change counts from the starting surface. RPBE, rev-vdW-DF2 and HSE06 are single points on the r²SCAN+rVV10 structures and lattice, and of those only rev-vdW-DF2 has dispersion. The cell keeps the untreated lattice, so a modified layer can be strained. Energies have no zero-point, thermal or spin–orbit terms, and none is a barrier. Against measurements, r²SCAN+rVV10 overbound atoms on metals by a mean 12% of their bonds (28% for halogens), where RPBE erred by 5%, and its shifts of levels were off by 38%. Both missed our marks. No binding energy was checked on a semiconductor. A rebuilt layer's shift of levels depends on the structure that its search ended in, which all the methods share. In 76 such layers a second search moved it by a mean 22% (0.24 eV) in r²SCAN+rVV10, and by up to 2 eV, with a change of sign. It moved 78 plain overlayers' shifts by a mean 4%, and seven of those by 0.05 to 0.5 eV."], "members": [{"member": "F", "r²SCAN+rVV10": 0.31, "RPBE": 0.29, "rev-vdW-DF2": 0.3, "HSE06": 0.32}, {"member": "Cl", "r²SCAN+rVV10": 0.21, "RPBE": 0.2, "rev-vdW-DF2": 0.2, "HSE06": 0.22}], "agreement": {"margin": 0.03, "all methods": {"on_each_member's_sign": {"agree": 2, "disagree": 0}, "on_each_pair's_order": {"agree": 1, "disagree": 0}}, "RPBE against r²SCAN+rVV10": {"on_each_member's_sign": {"agree": 2, "disagree": 0}, "on_each_pair's_order": {"agree": 1, "disagree": 0}, "mean_difference": -0.015, "mean_absolute_difference_as_percent_of_the_mean_size": 5.8, "mean_absolute_difference_in_changes_between_members_as_percent_of_their_mean_size": 10.0}, "rev-vdW-DF2 against r²SCAN+rVV10": {"on_each_member's_sign": {"agree": 2, "disagree": 0}, "on_each_pair's_order": {"agree": 1, "disagree": 0}, "mean_difference": -0.01, "mean_absolute_difference_as_percent_of_the_mean_size": 3.8, "mean_absolute_difference_in_changes_between_members_as_percent_of_their_mean_size": 0.0}, "HSE06 against r²SCAN+rVV10": {"on_each_member's_sign": {"agree": 2, "disagree": 0}, "on_each_pair's_order": {"agree": 1, "disagree": 0}, "mean_difference": 0.01, "mean_absolute_difference_as_percent_of_the_mean_size": 3.8, "mean_absolute_difference_in_changes_between_members_as_percent_of_their_mean_size": 0.0}}}]}